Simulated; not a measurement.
{"material": "amorphous AlNbO₄ on monolayer WS₂", "family": "amorphous insulators on monolayer channels", "design": {"channel": "WS2", "host": "Al", "guest": "Nb", "share": 0.5, "nitrogen": 0}, "what": "one cell of amorphous AlNbO₄", "formula": "Al18Nb18O72", "method": "Quenched from the melt with the learned potential PET-MAD, which also gave the vibrations, and relaxed with its cell in r²SCAN (our DFT code). The gap with vibrations is from one snapshot, so its difference from the gap at rest is noisy. A gap is at Γ. It passes over one filled level for every 20 anions, and up to as many empty ones that are spread over fewer than ten atoms. The number of empty levels that are passed over is 0 in r²SCAN, 0 in HSE06, and in dielectric-dependent PBE0 0 at rest and 1 in the snapshot. So those four gaps may not all end on the same level. With no empty level passed over in each, and the same filled ones, the gaps would be 3.78, 4.88, 6.04 and 5.78 eV. Our DFT code is version 0.2.0, and VASP is version 6.6.1, in our patched build r10. PET-MAD gives forces in two ways, as the gradient of its energy and by a quicker direct prediction, which needn't agree with it. This cell was quenched with the gradient, and the glasses in the method's own check against measurements with the direct forces. The optical permittivity is from r²SCAN in VASP.", "check_against_measurements": {"summary": "This method failed its check, against 20 barriers for holes by photoemission on MoS₂ and WS₂ of one or more layers. A change of insulator was 1.31 eV off (root mean square), where 0.5 was allowed and predicting no change gives 1.28. The values were 1.0 eV off, and the worst, one each of TiO₂ and ZnO, 2.5 eV. Three changes of channel on silica were 0.95 eV off, against 0.57. Six conduction edges by internal photoemission were from 0.4 eV too low to 1.4 eV too high. These figures are from before hydrogen was tethered to the anions in the melt. The channel's gap, which the barrier for electrons subtracts, is unchecked, as are the density, the permittivity and the bonds.", "properties": {}}, "caveats": ["By our own rule, a cell is partly crystallised if its cations' strongest Bragg peak is over half a perfect crystal's. Glassy ones have 0.15 to 0.4 of it, and some lie between.", "The hybrid's gaps of these glasses can miss those of real films by about 2 eV either way. Silica's is 9.9 eV against a measured 8.9 (Afanas'ev and Stesmans, 2000)."], "quench_ps": 13.8, "partly_crystallised": false, "density_g_cm3": 3.681, "optical_permittivity_zz": 3.434, "gap_ev": {"r2scan": 3.776, "hse06": 4.882, "dielectric_dependent_pbe0": 6.043, "dielectric_dependent_pbe0_with_vibrations": 5.821}, "cations": {"Al": {"anions_around": 4.389, "median_bond_angstrom": 1.778}, "Nb": {"anions_around": 5.5, "median_bond_angstrom": 1.939}}, "largest_force_left_ev_angstrom": 0.048, "structure_from_learned_potential": {"lattice_angstrom": [[11.57, 0.0, 0.0], [0.0, 11.57, 0.0], [0.0, 0.0, 11.57]], "sites_fractional": [["O", 0.0981, 0.5604, 0.6791], ["O", 0.942, 0.8226, 0.2403], ["O", 0.5153, 0.8569, 0.0368], ["O", 0.6982, 0.8906, 0.6271], ["O", 0.5963, 0.1871, 0.5817], ["O", 0.6837, 0.8238, 0.394], ["Nb", 0.0547, 0.5049, 0.8243], ["Nb", 0.8637, 0.8037, 0.0731], ["Nb", 0.7639, 0.766, 0.519], ["O", 0.1483, 0.829, 0.3462], ["Nb", 0.942, 0.3008, 0.0516], ["O", 0.9416, 0.975, 0.0451], ["O", 0.8856, 0.4506, 0.5949], ["Nb", 0.0171, 0.9805, 0.6726], ["Nb", 0.0649, 0.0557, 0.0906], ["O", 0.5934, 0.2935, 0.9042], ["Al", 0.4372, 0.7164, 0.782], ["O", 0.6353, 0.1037, 0.9975], ["O", 0.1646, 0.5748, 0.9431], ["O", 0.4091, 0.3372, 0.5698], ["Al", 0.7066, 0.1916, 0.8894], ["Al", 0.8697, 0.7415, 0.8027], ["Al", 0.7811, 0.5208, 0.0906], ["O", 0.4755, 0.7492, 0.6388], ["O", 0.3587, 0.0646, 0.607], ["O", 0.0725, 0.2047, 0.0148], ["Al", 0.7683, 0.5414, 0.629], ["O", 0.2454, 0.7713, 0.5745], ["O", 0.3623, 0.2526, 0.9888], ["O", 0.1423, 0.6218, 0.2019], ["Al", 0.5093, 0.2062, 0.0095], ["O", 0.2652, 0.0376, 0.3907], ["O", 0.3686, 0.801, 0.8859], ["O", 0.7365, 0.9121, 0.1627], ["Nb", 0.3824, 0.071, 0.2766], ["O", 0.0877, 0.4511, 0.4121], ["Al", 0.3559, 0.3073, 0.1304], ["O", 0.0683, 0.032, 0.2524], ["O", 0.1917, 0.9773, 0.0326], ["Al", 0.3181, 0.2939, 0.8485], ["O", 0.8308, 0.2444, 0.9527], ["O", 0.301, 0.1929, 0.2156], ["O", 0.3121, 0.6274, 0.7624], ["Nb", 0.5908, 0.4752, 0.855], ["Nb", 0.7201, 0.048, 0.6154], ["Al", 0.0687, 0.2355, 0.77], ["Al", 0.2986, 0.0802, 0.7568], ["O", 0.7938, 0.6837, 0.6858], ["O", 0.9642, 0.8473, 0.739], ["O", 0.716, 0.1088, 0.7653], ["Nb", 0.2589, 0.9467, 0.5256], ["O", 0.0076, 0.7469, 0.0293], ["Al", 0.6241, 0.3394, 0.2428], ["Nb", 0.9914, 0.3653, 0.5104], ["O", 0.4225, 0.444, 0.8866], ["O", 0.6755, 0.0515, 0.4492], ["O", 0.7409, 0.6104, 0.4946], ["O", 0.8782, 0.0469, 0.5904], ["O", 0.0668, 0.3714, 0.1895], ["O", 0.696, 0.5083, 0.9651], ["O", 0.9983, 0.3543, 0.8404], ["O", 0.9168, 0.4603, 0.0475], ["Nb", 0.4087, 0.7096, 0.4984], ["Al", 0.2972, 0.5247, 0.8718], ["O", 0.5126, 0.2916, 0.1455], ["O", 0.8047, 0.8074, 0.9229], ["O", 0.3147, 0.568, 0.535], ["O", 0.5112, 0.5878, 0.4557], ["O", 0.9087, 0.8187, 0.4754], ["O", 0.7979, 0.6684, 0.1213], ["O", 0.5445, 0.6289, 0.8369], ["Al", 0.8478, 0.1759, 0.3112], ["Nb", 0.4261, 0.4413, 0.4523], ["O", 0.3075, 0.413, 0.3531], ["O", 0.7213, 0.4348, 0.1936], ["O", 0.1886, 0.9775, 0.6949], ["O", 0.3424, 0.911, 0.2055], ["O", 0.0848, 0.9658, 0.5098], ["O", 0.4611, 0.1489, 0.3907], ["O", 0.4444, 0.0657, 0.0903], ["Nb", 0.169, 0.4641, 0.254], ["O", 0.2177, 0.4087, 0.819], ["O", 0.2847, 0.4373, 0.1387], ["Al", 0.7033, 0.9583, 0.3251], ["O", 0.36, 0.0148, 0.8798], ["Nb", 0.5975, 0.9744, 0.0973], ["O", 0.9392, 0.6099, 0.8458], ["O", 0.9032, 0.204, 0.1743], ["O", 0.2543, 0.761, 0.0754], ["O", 0.0677, 0.2809, 0.6223], ["O", 0.3528, 0.6787, 0.323], ["Nb", 0.2597, 0.7756, 0.2454], ["Al", 0.2235, 0.6327, 0.6379], ["Nb", 0.3494, 0.9125, 0.9988], ["Al", 0.1323, 0.6722, 0.055], ["O", 0.8532, 0.0213, 0.3313], ["Al", 0.6028, 0.1901, 0.4251], ["O", 0.5634, 0.9989, 0.2583], ["O", 0.4097, 0.2054, 0.7622], ["O", 0.6994, 0.2166, 0.3044], ["O", 0.3899, 0.8688, 0.4504], ["O", 0.9988, 0.0992, 0.7751], ["O", 0.5537, 0.3552, 0.3821], ["Al", 0.4487, 0.1977, 0.6181], ["O", 0.9139, 0.2586, 0.4198], ["Nb", 0.9925, 0.9152, 0.3508], ["O", 0.6689, 0.4634, 0.7131], ["O", 0.2053, 0.1895, 0.8084]]}, "structure_after_r2scan": {"lattice_angstrom": [[11.297, -0.113, 0.303], [-0.113, 11.429, -0.143], [0.303, -0.143, 11.576]], "sites_fractional": [["O", 0.094, 0.5636, 0.6986], ["O", 0.9456, 0.8149, 0.2405], ["O", 0.5155, 0.855, 0.0293], ["O", 0.6854, 0.897, 0.6327], ["O", 0.6002, 0.2028, 0.5806], ["O", 0.6626, 0.8163, 0.4006], ["Nb", 0.0206, 0.5115, 0.8412], ["Nb", 0.8635, 0.8018, 0.0788], ["Nb", 0.7439, 0.7624, 0.5239], ["O", 0.1471, 0.8224, 0.3574], ["Nb", 0.9389, 0.3077, 0.0703], ["O", 0.9495, 0.9754, 0.0532], ["O", 0.8945, 0.4546, 0.5907], ["Nb", 0.0096, 0.9928, 0.6782], ["Nb", 0.066, 0.0679, 0.1013], ["O", 0.5944, 0.2917, 0.9111], ["Al", 0.4384, 0.7087, 0.7725], ["O", 0.6479, 0.1039, 0.0026], ["O", 0.1595, 0.5752, 0.9359], ["O", 0.4037, 0.3413, 0.5565], ["Al", 0.7153, 0.1967, 0.893], ["Al", 0.8445, 0.7541, 0.8061], ["Al", 0.794, 0.518, 0.0733], ["O", 0.4863, 0.7367, 0.6271], ["O", 0.3639, 0.0653, 0.6056], ["O", 0.0726, 0.2232, 0.0216], ["Al", 0.771, 0.5416, 0.6332], ["O", 0.2487, 0.7668, 0.5746], ["O", 0.3662, 0.2543, 0.0071], ["O", 0.136, 0.6293, 0.197], ["Al", 0.5115, 0.2034, 0.02], ["O", 0.2644, 0.0374, 0.3985], ["O", 0.3628, 0.8004, 0.8723], ["O", 0.7344, 0.9042, 0.1717], ["Nb", 0.3824, 0.0736, 0.2788], ["O", 0.1111, 0.4509, 0.4161], ["Al", 0.3584, 0.3175, 0.1544], ["O", 0.0728, 0.0256, 0.2587], ["O", 0.1995, 0.9912, 0.0364], ["Al", 0.3198, 0.2865, 0.8678], ["O", 0.8364, 0.2485, 0.9655], ["O", 0.2948, 0.1892, 0.2201], ["O", 0.317, 0.6119, 0.7476], ["Nb", 0.5846, 0.4707, 0.86], ["Nb", 0.7137, 0.0547, 0.6157], ["Al", 0.0921, 0.2593, 0.7721], ["Al", 0.3035, 0.0775, 0.7585], ["O", 0.7728, 0.6913, 0.6882], ["O", 0.9429, 0.8637, 0.749], ["O", 0.7164, 0.117, 0.7656], ["Nb", 0.2573, 0.9445, 0.5297], ["O", 0.0079, 0.7472, 0.0183], ["Al", 0.6485, 0.3311, 0.2374], ["Nb", 0.0074, 0.3624, 0.5148], ["O", 0.4082, 0.4337, 0.8773], ["O", 0.6644, 0.0488, 0.452], ["O", 0.7353, 0.602, 0.5002], ["O", 0.8753, 0.051, 0.5867], ["O", 0.0361, 0.3954, 0.2032], ["O", 0.6819, 0.5084, 0.9763], ["O", 0.9739, 0.3616, 0.8095], ["O", 0.9379, 0.4726, 0.0162], ["Nb", 0.4132, 0.7104, 0.4875], ["Al", 0.2807, 0.5115, 0.8538], ["O", 0.5227, 0.2948, 0.1537], ["O", 0.7875, 0.8159, 0.939], ["O", 0.3131, 0.5627, 0.5195], ["O", 0.5148, 0.5882, 0.4302], ["O", 0.8944, 0.8146, 0.4773], ["O", 0.7991, 0.6608, 0.1267], ["O", 0.5393, 0.6241, 0.8381], ["Al", 0.8607, 0.1646, 0.3209], ["Nb", 0.4298, 0.44, 0.4347], ["O", 0.3344, 0.4046, 0.3104], ["O", 0.7702, 0.3979, 0.165], ["O", 0.1864, 0.9761, 0.6974], ["O", 0.3424, 0.9125, 0.2104], ["O", 0.0815, 0.9633, 0.5168], ["O", 0.4616, 0.1611, 0.3887], ["O", 0.4508, 0.0637, 0.0916], ["Nb", 0.1633, 0.4732, 0.2498], ["O", 0.1983, 0.3848, 0.8228], ["O", 0.2614, 0.4307, 0.1218], ["Al", 0.6932, 0.9503, 0.3298], ["O", 0.3771, 0.0169, 0.8739], ["Nb", 0.6045, 0.9702, 0.0939], ["O", 0.9004, 0.6155, 0.8415], ["O", 0.9238, 0.1856, 0.1833], ["O", 0.2551, 0.7675, 0.0717], ["O", 0.0945, 0.2847, 0.6166], ["O", 0.349, 0.6736, 0.3132], ["Nb", 0.2582, 0.7744, 0.2439], ["Al", 0.2208, 0.6254, 0.6336], ["Nb", 0.3524, 0.9139, 0.991], ["Al", 0.1332, 0.6754, 0.0487], ["O", 0.8509, 0.0105, 0.3393], ["Al", 0.607, 0.1934, 0.4254], ["O", 0.5615, 0.9999, 0.256], ["O", 0.4103, 0.212, 0.7605], ["O", 0.7135, 0.2107, 0.3055], ["O", 0.3962, 0.8695, 0.4468], ["O", 0.9999, 0.1227, 0.7688], ["O", 0.5747, 0.3634, 0.3767], ["Al", 0.4466, 0.2082, 0.6148], ["O", 0.9289, 0.2514, 0.4259], ["Nb", 0.9906, 0.9073, 0.357], ["O", 0.6746, 0.4552, 0.7218], ["O", 0.2058, 0.176, 0.8277]]}, "run_times": ["r²SCAN and HSE06 on the channel in our DFT code, 2 runs (3 to 12 atoms): 22 to 28 s each on 16 vCPUs (AMD EPYC, Intel Xeon).", "melt and quench of the film with PET-MAD, 16 runs (132 atoms): 2,175 to 5,385 s each on 4 vCPUs (AMD EPYC).", "relaxation of the sheet on the film with PET-MAD and D3, 16 runs (168 atoms): 297 to 723 s each on 4 vCPUs (AMD EPYC, Intel Xeon).", "r²SCAN+rVV10 relaxation of the stack in our DFT code, 16 runs (168 atoms): 68 to 136 s each on 16 vCPUs (AMD EPYC, Intel Xeon).", "melt, quench and vibrations of the glass with PET-MAD, on its energy's gradient, 6 runs (108 atoms): 4,153 to 4,322 s each on 4 vCPUs (AMD EPYC).", "r²SCAN relaxation of the glass in our DFT code, 6 runs (108 atoms): 162 to 330 s each on 16 vCPUs (AMD EPYC, Intel Xeon).", "levels of the glass in our DFT code, once with HSE06 and twice with dielectric-dependent PBE0, 6 runs (108 atoms): 221 to 320 s each on 16 vCPUs (AMD EPYC, Intel Xeon)."]}